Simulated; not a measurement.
{"formula": "TaV6Mo5", "space_group": "Cmmm", "property": "electric field gradients and quadrupole couplings", "method": {"name": "r²SCAN", "program": "dft", "known_error": "In our tests on 74 crystals, 83 quadrupole couplings of various elements lay typically 10% from the measured ones, and within 25% four times in five, though small ones can be far off."}, "notes": ["Spin–orbit coupling is left out, which can move the gradients at and beside Ta. In our tests it moved some heavy elements' by next to nothing, and Bi's in Bi₂Se₃ by over half."], "caution": "Some of these results are doubtful; see the notes after them.", "values": {"sites": null}, "structure": {"cell": {"a": 4.354, "b": 12.987, "c": 6.155}, "sites": [["Ta", "2a", 0, 0, 0], ["V", "4l", 0, 0.5, 0.2553], ["V", "8n", 0, 0.1694, 0.2532], ["Mo", "2d", 0, 0, 0.5], ["Mo", "4i", 0, 0.3346, 0], ["Mo", "4j", 0, 0.3329, 0.5]], "relaxed_in": "r²SCAN", "starting_structure": "a calculated one from the Alexandria database"}, "ground_state": {"method": "r²SCAN", "program": "dft", "energy_above_hull_meV_per_atom": 42, "magnetic_order": "none"}, "notes_on_the_results": {"notes": ["The gradients are for atoms at rest. Vzz is the tensor's principal value of largest size, in 10²¹ V/m², and η its asymmetry. C_Q is the size of eQVzz/h, for ⁵¹V, which has spin 7/2 and Q = −52 mb (Stone, IAEA, INDC(NDS)-0833, 2021). A site's number counts its element's sites in the structure's order. None is given as a value, since a gradient at V didn't settle.", "At V1, Vzz = ±0.36 and η = 0.98, so ⁵¹V has C_Q = 0.448 MHz and its highest NQR line at 0.086 MHz. A coarser mesh of k-points changes it by 19%.", "The gradient at V2 didn't settle, since its Vzz of about −0.17 changes by 0.10 on a coarser mesh of k-points.", "By Löwdin's projections, V1's d orbitals hold 3.95 electrons, and dxy + dx²−y² − (dxz + dyz)/2 − dz² is −0.04, with z along the axis of Vzz. These counts move charge from anions to cations, so they compare only between sites with like neighbours, and to about 0.03 electron. A positive imbalance makes Vzz more positive, but uneven p orbitals, which aren't counted, often outweigh it.", "Vzz at other sites: Ta +1.17 (with η = 0.91, so of unsure sign), Mo1 −0.93, Mo2 −0.61, Mo3 +0.35. Vzz at Ta and Mo3 is unsure, since it changes much with the k-points.", "At another element's site that isn't called unsure, a coarser mesh of k-points may change the gradient by up to a quarter, or by 0.04 × 10²¹ V/m² where it is small."]}, "run_times": {"this_property": ["r²SCAN single point with electric field gradients (12 atoms, 1,050 k-points): 17 s on 16 vCPUs (AMD EPYC).", "r²SCAN single point with electric field gradients (12 atoms, 480 k-points): 36 s on 4 vCPUs (AMD EPYC).", "r²SCAN single point (12 atoms, 540 k-points): 15 s on 16 vCPUs (AMD EPYC).", "Together these used 11 vCPU-minutes."]}}